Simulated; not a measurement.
{"subject": "Diffusion of C as an interstitial along the coincidence interface of Si-terminated NiSi2(111) with N-terminated TiN(111)", "series": ["Interstitials diffusing along the coincidence interface of Si-terminated NiSi2(111) with N-terminated TiN(111), in which the moving element changes", "Diffusion of C as an interstitial along interfaces of NiSi2 (fluorite), in which the liner or cap changes"], "method": "Plane-wave PAW r²SCAN, at a cutoff of 510 eV, with no spin–orbit coupling, zero-point energy, tunnelling or entropy. The periodic cell has 192 sites and one defect, 10.1 Å from its images. Its size is fixed, as are the atoms at its second interface, 16.2 Å away through the NiSi2 and 8.7 Å on the other side. The perfect crystal's cell has 96 sites, and meshes that are about as dense. A learned potential proposed the defect's forms and the hops between them, some of several atoms at once, from 4.5 Å into the NiSi2, where heights are negative, to 1.0 Å beyond the interface. The guest wasn't tried on the sites of the TiN or inside that, where it may lie lower. An optimiser of ours then relaxed on r²SCAN's forces the forms that might be lowest, and the forms and saddles of the lowest routes, aiming at 0.03 eV/Å, on 4 k-points and with a Gaussian smearing of 0.25 eV. Those runs had no spin. Hops in which atoms pass from site to site in a ring round the cell, or that take an antisite about half its width from the rest of the defect, were left out. Each relaxed hop was traced from end to end, in steps that move no atom by more than about 1 Å, so a short one may have no points but its ends and its top. No frequencies were calculated. Each energy is a single point on 27 k-points, with a search for lower electronic states, extrapolated from a smearing of 0.15 eV. There the program solves a few k-points and interpolates to the rest, and the search's trials take a coarser mesh. The other methods are such single points on r²SCAN's deciding structures, on 27 k-points, scaled to their own volume of NiSi2: PBEsol (480 eV, lengths × 1.0007) and RPBE (480 eV, lengths × 1.0174). Lengths, charges and moments are r²SCAN's. A route is a chain of hops that carries C on without end, at least partly along the named direction, and its migration barrier is its highest point over that defect's lowest form. Each migration barrier counts from the lowest state in its own cell, so where the interface binds the mover it can have a higher one than the crystal and still carry more.", "known_errors": "In random cases without a gap, a second search, twice as hard and on another potential, changed the easiest direction's value by 0.03 eV on average (2% of the mean value), and by over 0.1 eV in 4 of 32, and the other direction's by 0.02 eV on average (1% of the mean value), and by over 0.1 eV in 3 of 32. In tests, mostly of metals' grain boundaries, a new search in a cell of about twice the area changed the easiest direction's value by 0.15 eV on average (8% of the mean value), and by over 0.1 eV in 7 of 12, and the other direction's by 0.13 eV on average (6% of the mean value), and by over 0.1 eV in 3 of 11. One ordered boundary or interface at 0 K isn't a real one, which is more disordered and has many routes. ", "lab_check": "This sort missed its lab check, of activation energies along wires' interfaces. Differences between liners or caps were off by 0.39 eV, or 128% of their measured size. Real liners and caps are often amorphous, and ours are crystals.", "clean_interface": {"method": "r²SCAN", "surface_cells_of_wire_and_partner": [7, 12], "angle_between_their_shortest_lattice_vectors_deg": 10.9, "wire_strain_percent": 0, "partner_principal_strains_percent": [-2.8, -2.8], "wire_thickness_A": 16.2, "partner_thickness_A": 8.8, "wire_atoms_in_a_full_layer": 21, "wire_atoms_added_at_the_interface": 3, "wires_outer_layers": [{"atoms": 24, "spacing_from_the_partners_first_layer_A": 2.59}], "pairs_across_the_interface": {"Ni-N": {"shortest_A": 3.07}, "Ni-Ti": {"shortest_A": 3.98}, "Si-N": {"shortest_A": 1.75, "within_2.18_A": {"pairs_per_nm2": 18.2, "mean_A": 1.8}}, "Si-Ti": {"shortest_A": 2.71, "within_3.25_A": {"pairs_per_nm2": 17.1, "mean_A": 2.85}}}, "a_layer_of_the_wire": "It has 3 planes, over which its values are means. The outermost plane is 1.34 Å from the partner's first layer.", "work_of_parting_one_layer_within_the_wire_J_m2": 2.46, "doubts": ["Some of these results are doubtful; see the notes after them."], "found_by": "learned potentials' searches over translations and the number of the wire's formula units, with the lowest forms relaxed in r²SCAN. The orientation and termination were chosen, and the interface was kept sharp.", "antisites": "The clean interface already has Si on a site of the crystal's Ni (1.7 Å from the plane) and Ni on a site of the crystal's Si (4.1 Å from the plane). Sites here are named by their atoms in the clean cell. So a guest or vacancy in such an atom's place is really on the other sublattice, and its binding includes that antisite's removal, while the other element in its place restores the crystal's order.", "notes_on_the_results": {"doubts": ["At this strain the bare N-terminated face is metastable. "]}}, "doubts": ["Some of these results are doubtful; see the notes after them."], "in_the_perfect_crystal": [{"defect": "C as an interstitial", "searched": {"PET-MAD": {"starts": 19, "forms": 1, "paths": 28}, "r²SCAN": {"forms": 1, "paths": 3, "further_tops_looked_at": 5}}, "forms": [{"form": "A", "C": {"neighbours_A": {"Si": [1.78, 1.85, 1.86], "Ni": [1.91]}, "next_atom_beyond_those_A": 2.6, "Voronoi_volume_A3": 10.0, "Bader_charge_e": -2.5}, "over_the_lowest_form_eV": {"r²SCAN": 0.0}}], "main_hops": [{"hop": 1, "between_forms": ["A", "A"], "atoms_that_move_A": [["C", 0.8]], "C_at_the_top": {"neighbours_A": {"Si": [1.82, 1.82, 2.06, 2.09], "Ni": [1.9]}, "next_atom_beyond_those_A": 2.88, "Voronoi_volume_A3": 9.7, "Bader_charge_e": -2.49}, "top_over_its_two_ends_eV": {"r²SCAN": [0.15, 0.15]}, "top_over_the_lowest_form_eV": {"r²SCAN": 0.15}}, {"hop": 2, "between_forms": ["A", "A"], "atoms_that_move_A": [["C", 1.4]], "C_at_the_top": {"neighbours_A": {"Si": [1.76, 1.76], "Ni": [1.83]}, "next_atom_beyond_those_A": 2.72, "Voronoi_volume_A3": 11.3, "Bader_charge_e": -2.02}, "top_over_its_two_ends_eV": {"r²SCAN": [0.52, 0.52]}, "top_over_the_lowest_form_eV": {"r²SCAN": 0.52}}, {"hop": 3, "between_forms": ["A", "A"], "atoms_that_move_A": [["C", 1.23], ["Si", 0.88]], "C_at_the_top": {"neighbours_A": {"Si": [1.76, 1.76], "Ni": [2.1, 2.14]}, "next_atom_beyond_those_A": 2.62, "Voronoi_volume_A3": 10.1, "Bader_charge_e": -2.24}, "top_over_its_two_ends_eV": {"r²SCAN": [0.57, 0.57]}, "top_over_the_lowest_form_eV": {"r²SCAN": 0.57}}], "lowest_route_in_any_direction": {"hops_in_a_repeat": 4, "repeat_A": 3.8, "highest_hop": 3, "migration_barrier_eV": {"r²SCAN": 0.57, "PBEsol": 0.5, "RPBE": 0.45}}}], "at_the_interface": [{"defect": "C as an interstitial", "searched": {"PET-MAD": {"starts": 224, "forms": 172, "paths": 1193}, "r²SCAN": {"forms": 28, "paths": 20, "further_tops_looked_at": 31}}, "forms": [{"form": "A", "C": {"height_A": -0.53, "neighbours_A": {"N": [1.3]}, "next_atom_beyond_those_A": 1.87, "Voronoi_volume_A3": 10.9, "Bader_charge_e": -0.11}, "over_the_lowest_form_eV": {"r²SCAN": 0.0}}, {"form": "B", "C": {"height_A": -0.59, "neighbours_A": {"N": [1.3], "Ni": [1.88], "Si": [1.9]}, "next_atom_beyond_those_A": 2.78, "Voronoi_volume_A3": 10.7, "Bader_charge_e": -0.13}, "atoms_between_sites": ["C", "Si"], "host_atoms_well_off_their_sites": 1, "over_the_lowest_form_eV": {"r²SCAN": 0.1}}, {"form": "C", "C": {"height_A": -1.97, "neighbours_A": {"Si": [1.82, 2.02], "Ni": [2.08, 2.17, 2.24]}, "next_atom_beyond_those_A": 2.62, "Voronoi_volume_A3": 10.8, "Bader_charge_e": -1.83}, "atoms_between_sites": ["C", "Si"], "host_atoms_well_off_their_sites": 1, "over_the_lowest_form_eV": {"r²SCAN": 0.39}}, {"form": "D", "C": {"height_A": -1.89, "neighbours_A": {"Si": [1.8, 1.86], "Ni": [1.9, 1.94]}, "next_atom_beyond_those_A": 2.87, "Voronoi_volume_A3": 11.4, "Bader_charge_e": -1.96}, "over_the_lowest_form_eV": {"r²SCAN": 0.4}}, {"form": "E", "C": {"height_A": -1.66, "neighbours_A": {"Si": [1.85, 1.86, 1.9, 1.91], "Ni": [2.13]}, "next_atom_beyond_those_A": 2.6, "Voronoi_volume_A3": 9.6, "Bader_charge_e": -2.84}, "atoms_between_sites": ["C", "Si"], "host_atoms_well_off_their_sites": 1, "over_the_lowest_form_eV": {"r²SCAN": 0.58}}, {"form": "F", "C": {"height_A": -1.7, "neighbours_A": {"Si": [1.97, 2.09], "Ni": [2.08, 2.16, 2.18]}, "next_atom_beyond_those_A": 2.43, "Voronoi_volume_A3": 10.5, "Bader_charge_e": -1.52}, "antisites": ["C on Si"], "atoms_between_sites": ["Si"], "host_atoms_well_off_their_sites": 1, "over_the_lowest_form_eV": {"r²SCAN": 0.75}}, {"form": "G", "C": {"height_A": -1.76, "neighbours_A": {"Si": [1.79, 1.85, 1.9], "Ni": [1.96]}, "next_atom_beyond_those_A": 2.9, "Voronoi_volume_A3": 10.8, "Bader_charge_e": -2.38}, "over_the_lowest_form_eV": {"r²SCAN": 1.0}}, {"form": "H", "C": {"height_A": -1.79, "neighbours_A": {"Si": [1.79, 1.81, 1.82], "Ni": [2.15]}, "next_atom_beyond_those_A": 2.82, "Voronoi_volume_A3": 11.1, "Bader_charge_e": -2.5}, "over_the_lowest_form_eV": {"r²SCAN": 1.13}}, {"form": "I", "C": {"height_A": -1.94, "neighbours_A": {"Si": [1.77, 1.8], "Ni": [1.85]}, "next_atom_beyond_those_A": 2.84, "Voronoi_volume_A3": 13.2, "Bader_charge_e": -1.97}, "atoms_between_sites": ["C", "Ni", "Si"], "host_atoms_well_off_their_sites": 2, "over_the_lowest_form_eV": {"r²SCAN": 1.2}}], "main_hops": [{"hop": 1, "between_forms": ["C", "D"], "atoms_that_move_A": [["Si", 2.17]], "Si_at_the_top": {"height_A": -0.94, "neighbours_A": {"N": [1.87, 2.31], "Ni": [2.14], "Si": [2.45]}, "next_atom_beyond_those_A": 2.55, "Voronoi_volume_A3": 12.8, "Bader_charge_e": 1.25}, "top_over_its_two_ends_eV": {"r²SCAN": [0.95, 0.94]}, "top_over_the_lowest_form_eV": {"r²SCAN": 1.34}}, {"hop": 2, "between_forms": ["F", "I"], "atoms_that_move_A": [["C", 2.17], ["Ni", 0.98]], "C_at_the_top": {"height_A": -1.89, "neighbours_A": {"Si": [1.79, 1.79], "Ni": [1.9]}, "next_atom_beyond_those_A": 2.44, "Voronoi_volume_A3": 12.5, "Bader_charge_e": -2.0}, "top_over_its_two_ends_eV": {"r²SCAN": [0.64, 0.19]}, "top_over_the_lowest_form_eV": {"r²SCAN": 1.39}}, {"hop": 3, "between_forms": ["E", "H"], "atoms_that_move_A": [["Si", 2.39]], "Si_at_the_top": {"height_A": -1.22, "neighbours_A": {"C": [1.84]}, "next_atom_beyond_those_A": 2.21, "Voronoi_volume_A3": 12.4, "Bader_charge_e": 1.21}, "top_over_its_two_ends_eV": {"r²SCAN": [0.86, 0.31]}, "top_over_the_lowest_form_eV": {"r²SCAN": 1.44}}, {"hop": 4, "between_forms": ["D", "G"], "atoms_that_move_A": [["C", 2.46]], "C_at_the_top": {"height_A": -1.47, "neighbours_A": {"Si": [1.88, 1.9, 2.08], "Ni": [1.9]}, "next_atom_beyond_those_A": 2.52, "Voronoi_volume_A3": 9.9, "Bader_charge_e": -2.06}, "top_over_its_two_ends_eV": {"r²SCAN": [1.19, 0.59]}, "top_over_the_lowest_form_eV": {"r²SCAN": 1.59}}], "lowest_route_along_[-101]": {"hops_in_a_repeat": 10, "repeat_A": {"[-101]": 9.52, "[1-21]": 3.3}, "highest_hop": 4, "migration_barrier_eV": {"r²SCAN": 1.59, "PBEsol": 1.67, "RPBE": 1.51}}, "lowest_route_along_[1-21]": {"hops_in_a_repeat": 10, "repeat_A": {"[-101]": 9.52, "[1-21]": 3.3}, "highest_hop": 4, "migration_barrier_eV": {"r²SCAN": 1.59, "PBEsol": 1.67, "RPBE": 1.51}}}], "result": {"in the perfect crystal": {"migration_barrier_eV": {"r²SCAN": 0.57, "PBEsol": 0.5, "RPBE": 0.45}}, "along [-101]": {"migration_barrier_eV": {"r²SCAN": 1.59, "PBEsol": 1.67, "RPBE": 1.51}}, "along [1-21]": {"migration_barrier_eV": {"r²SCAN": 1.59, "PBEsol": 1.67, "RPBE": 1.51}}, "segregation_energy_eV_negative_if_bound": {"r²SCAN": -2.31, "PBEsol": -2.42, "RPBE": -2.14}, "easiest_top_over_the_lowest_state_in_the_perfect_crystal_eV": {"r²SCAN": -0.72, "PBEsol": -0.75, "RPBE": -0.63}, "easiest_direction_less_the_perfect_crystal_eV": {"r²SCAN": 1.02, "PBEsol": 1.17, "RPBE": 1.05}, "agreement": "The methods agree on the sign. In r²SCAN, PBEsol and RPBE the migration barrier is higher along the interface. They span 0.15 eV, or 13% of the largest.", "with_the_segregation_energy_counted": {"about": "That difference plus the segregation energy is the change in the activation energy of the flux that this defect carries, while it's dilute and in equilibrium with the perfect crystal. A strongly bound one soon fills its sites, and then gains less. Another defect may carry more.", "easiest_direction_less_the_perfect_crystal_eV": {"r²SCAN": -1.29, "PBEsol": -1.24, "RPBE": -1.08}, "agreement": "The methods agree on the sign. In r²SCAN, PBEsol and RPBE that flux has a lower activation energy along the interface. They span 0.21 eV, or 16% of the largest."}, "log10_rates": {"about": "The common logarithm of (kT/h) exp(−E/kT), per second, with that migration barrier as E. The prefactor is assumed, and entropies and correlation are left out, so it may be off by a few powers of ten. It's for a defect that is already there.", "at_100_C": {"easiest direction": {"r²SCAN": -8.6, "PBEsol": -9.7, "RPBE": -7.5, "spread": 2.2}, "perfect crystal": {"r²SCAN": 5.2, "PBEsol": 6.1, "RPBE": 6.8, "spread": 1.6}}, "at_400_C": {"easiest direction": {"r²SCAN": 1.2, "PBEsol": 0.6, "RPBE": 1.8, "spread": 1.2}, "perfect crystal": {"r²SCAN": 8.9, "PBEsol": 9.4, "RPBE": 9.8, "spread": 0.9}}}}, "structures": {"of": "C as an interstitial, at the interface, relaxed in r²SCAN", "cell_A": [[9.52, 3.2978, 0.0], [-7.616, 6.5957, 0.0], [-0.0159, -0.3525, 24.9285]], "interface_at_z_A": 12.46, "symbols": "Si Si Si Si Si Si Si Ni Ni Ni Ni Ni Ni Ni Si Si Si Si Si Si Si Ti Ti Ti Ti Ti Ti Ti Ti Ti Ti Ti Ti N N N N N N N N N N N N Si Si Si Si Si Si Si Ni Ni Ni Ni Ni Ni Ni Si Si Si Si Si Si Si Si Si Si Si Si Si Si Ni Ni Ni Ni Ni Ni Ni Si Si Si Si Si Si Si Si Si Si Si Si Si Si Ni Ni Ni Ni Ni Ni Ni Si Si Si Si Si Si Si Si Si Si Si Si Si Si Ni Ni Ni Ni Ni Ni Ni Si Si Si Si Si Si Si N N N N N N N N N N N N Ti Ti Ti Ti Ti Ti Ti Ti Ti Ti Ti Ti N N N N N N N N N N N N Ti Ti Ti Ti Ti Ti Ti Ti Ti Ti Ti Ti N N N N N N N N N N N N Si Ni Si C", "lowest_form_A": [[1.0, 1.16, 21.71], [-1.19, 4.04, 21.7], [-3.01, 7.75, 22.14], [2.37, 4.49, 21.7], [0.58, 7.6, 22.14], [6.54, 4.21, 22.14], [-4.98, 4.33, 21.5], [8.43, 3.16, 22.92], [-3.13, 3.18, 22.68], [-4.91, 6.49, 22.68], [0.74, 3.22, 22.9], [-1.25, 6.49, 22.94], [4.56, 3.31, 22.92], [2.63, 6.59, 22.68], [-1.14, 2.09, 23.43], [-3.08, 5.34, 23.52], [2.66, 2.15, 23.44], [0.7, 5.42, 23.44], [6.45, 2.12, 23.49], [4.48, 5.47, 23.52], [2.72, 8.74, 23.53], [-2.5, 2.22, 19.36], [-6.32, 5.46, 19.35], [0.31, 1.66, 19.23], [-0.45, 4.38, 19.2], [-3.35, 4.91, 19.34], [3.21, 0.94, 19.36], [2.29, 3.66, 19.22], [-1.45, 7.04, 19.39], [5.09, 3.2, 19.42], [4.21, 5.91, 19.36], [1.45, 6.53, 19.36], [8.03, 2.76, 19.42], [-0.89, 2.81, 20.39], [-4.71, 5.87, 20.61], [1.9, 2.04, 20.4], [1.16, 4.83, 20.39], [-1.69, 5.34, 20.52], [4.81, 1.48, 20.46], [3.75, 4.26, 20.56], [0.18, 7.63, 20.46], [6.7, 3.86, 20.46], [-3.79, 3.32, 20.61], [3.06, 7.09, 20.62], [0.1, 0.09, 20.56], [-4.91, 6.83, 0.06], [0.78, 3.55, 0.18], [-1.16, 6.8, 0.21], [4.55, 3.6, 0.19], [2.68, 6.9, 0.06], [8.44, 3.56, 0.19], [-3.07, 3.55, 0.05], [2.72, 9.06, 0.95], [-1.17, 2.47, 0.89], [-3.06, 5.71, 0.96], [2.69, 2.41, 0.91], [0.8, 5.78, 0.9], [6.48, 2.46, 0.9], [4.56, 5.79, 0.94], [0.76, 1.37, 1.66], [-1.12, 4.66, 1.66], [-3.03, 7.92, 1.68], [2.68, 4.64, 1.65], [0.79, 7.96, 1.67], [6.47, 4.66, 1.66], [-4.95, 4.65, 1.73], [-3.05, 5.72, 3.27], [2.7, 2.43, 3.24], [0.79, 5.74, 3.23], [6.5, 2.44, 3.24], [4.6, 5.76, 3.24], [2.69, 9.05, 3.26], [-1.13, 2.45, 3.22], [-4.96, 4.63, 4.05], [0.76, 1.37, 3.98], [-1.11, 4.64, 3.98], [-3.02, 7.92, 4.01], [2.7, 4.63, 3.96], [0.79, 7.93, 3.99], [6.51, 4.64, 3.97], [-4.97, 6.85, 4.78], [0.79, 3.55, 4.77], [-1.11, 6.81, 4.8], [4.63, 3.55, 4.75], [2.67, 6.81, 4.8], [8.4, 3.55, 4.77], [-3.02, 3.54, 4.76], [-1.1, 4.56, 6.39], [-3.02, 7.93, 6.34], [2.74, 4.62, 6.3], [0.78, 7.88, 6.33], [6.6, 4.68, 6.38], [-4.98, 4.64, 6.36], [0.68, 1.4, 6.42], [-3.07, 3.58, 7.0], [-4.99, 6.85, 7.06], [0.87, 3.6, 7.04], [-1.11, 6.79, 7.09], [4.67, 3.54, 7.01], [2.66, 6.77, 7.11], [8.4, 3.44, 7.03], [-3.06, 5.78, 7.82], [2.77, 2.47, 7.82], [0.74, 5.7, 8.01], [6.51, 2.4, 7.88], [4.6, 5.7, 7.86], [2.65, 8.97, 7.87], [-1.38, 2.59, 10.69], [0.9, 3.52, 9.33], [-1.12, 6.82, 9.5], [4.69, 3.56, 9.43], [2.61, 6.64, 9.52], [8.37, 3.53, 9.37], [-2.98, 3.61, 9.24], [-5.15, 6.9, 9.41], [-1.06, 2.42, 8.31], [-3.12, 5.92, 10.06], [2.92, 2.41, 10.06], [0.64, 5.6, 10.38], [6.55, 2.4, 10.14], [4.71, 5.74, 10.14], [2.55, 8.83, 10.18], [-1.5, 4.97, 11.36], [4.7, 1.45, 11.23], [2.67, 3.44, 11.94], [0.54, 7.77, 11.28], [6.53, 4.26, 11.39], [-4.87, 4.65, 10.52], [0.42, 1.61, 12.33], [-4.8, 5.96, 13.25], [-0.75, 2.57, 13.25], [-1.76, 5.34, 13.06], [4.79, 1.56, 13.02], [1.91, 2.26, 13.12], [1.01, 4.95, 13.19], [0.19, 7.67, 13.04], [3.77, 4.41, 13.05], [3.08, 7.12, 13.1], [0.24, 0.0, 13.14], [6.7, 3.84, 13.11], [-3.84, 3.17, 13.26], [-4.95, 4.34, 14.5], [-1.27, 0.99, 14.36], [-2.16, 3.72, 14.22], [-3.11, 6.5, 14.14], [1.73, 0.52, 14.52], [0.69, 3.27, 14.47], [-0.28, 6.04, 14.29], [3.62, 2.65, 14.37], [2.61, 5.48, 14.46], [1.62, 8.18, 14.38], [6.42, 2.1, 14.18], [5.49, 4.8, 14.4], [-3.36, 4.88, 15.56], [0.39, 1.59, 15.62], [-0.58, 4.36, 15.55], [-1.52, 7.1, 15.51], [3.32, 1.02, 15.59], [2.32, 3.78, 15.6], [1.33, 6.56, 15.59], [5.16, 3.19, 15.58], [4.19, 5.96, 15.65], [-6.27, 5.44, 15.65], [7.99, 2.67, 15.58], [-2.47, 2.11, 15.58], [-3.74, 3.2, 16.84], [0.09, -0.06, 16.86], [-0.89, 2.67, 16.81], [-1.83, 5.43, 16.76], [-4.64, 5.97, 16.85], [2.01, 2.14, 16.84], [1.04, 4.92, 16.82], [4.86, 1.55, 16.82], [3.88, 4.34, 16.86], [2.94, 7.12, 16.88], [0.11, 7.65, 16.84], [6.72, 3.76, 16.86], [-2.15, 3.81, 18.04], [1.66, 0.47, 18.06], [0.71, 3.24, 17.99], [-0.21, 6.02, 18.06], [-3.05, 6.52, 18.1], [3.61, 2.62, 18.08], [2.64, 5.43, 18.06], [6.43, 2.13, 18.14], [5.47, 4.85, 18.11], [-4.99, 4.33, 18.1], [1.66, 8.2, 18.11], [-1.25, 1.04, 18.08], [4.3, 6.0, 12.28], [0.54, 1.49, 10.2], [-6.22, 5.45, 12.32], [1.3, 4.8, 11.93]], "top_of_the_easiest_route_A": [[1.0, 1.16, 21.71], [-1.19, 4.04, 21.7], [-3.01, 7.75, 22.14], [2.37, 4.49, 21.7], [0.58, 7.6, 22.14], [6.54, 4.21, 22.14], [-4.98, 4.33, 21.5], [8.43, 3.16, 22.92], [-3.13, 3.18, 22.68], [-4.91, 6.49, 22.68], [0.74, 3.22, 22.9], [-1.25, 6.49, 22.94], [4.56, 3.31, 22.92], [2.63, 6.59, 22.68], [-1.14, 2.09, 23.43], [-3.08, 5.34, 23.52], [2.66, 2.15, 23.44], [0.7, 5.42, 23.44], [6.45, 2.12, 23.49], [4.48, 5.47, 23.52], [2.72, 8.74, 23.53], [-2.5, 2.22, 19.36], [-6.32, 5.46, 19.35], [0.31, 1.66, 19.23], [-0.45, 4.38, 19.2], [-3.35, 4.91, 19.34], [3.21, 0.94, 19.36], [2.29, 3.66, 19.22], [-1.45, 7.04, 19.39], [5.09, 3.2, 19.42], [4.21, 5.91, 19.36], [1.45, 6.53, 19.36], [8.03, 2.76, 19.42], [-0.89, 2.81, 20.39], [-4.71, 5.87, 20.61], [1.9, 2.04, 20.4], [1.16, 4.83, 20.39], [-1.69, 5.34, 20.52], [4.81, 1.48, 20.46], [3.75, 4.26, 20.56], [0.18, 7.63, 20.46], [6.7, 3.86, 20.46], [-3.79, 3.32, 20.61], [3.06, 7.09, 20.62], [0.1, 0.09, 20.56], [-4.91, 6.85, 0.06], [0.77, 3.57, 0.18], [-1.15, 6.83, 0.21], [4.55, 3.62, 0.19], [2.68, 6.92, 0.06], [8.44, 3.58, 0.19], [-3.07, 3.56, 0.05], [2.72, 9.08, 0.96], [-1.17, 2.49, 0.9], [-3.06, 5.73, 0.95], [2.68, 2.43, 0.9], [0.81, 5.8, 0.9], [6.48, 2.48, 0.9], [4.56, 5.82, 0.95], [0.76, 1.39, 1.67], [-1.12, 4.68, 1.65], [-3.04, 7.95, 1.67], [2.68, 4.66, 1.65], [0.79, 7.98, 1.66], [6.47, 4.68, 1.67], [-4.94, 4.68, 1.72], [-3.05, 5.77, 3.25], [2.69, 2.47, 3.23], [0.8, 5.78, 3.22], [6.49, 2.48, 3.24], [4.6, 5.8, 3.25], [2.69, 9.09, 3.26], [-1.14, 2.48, 3.23], [-4.94, 4.7, 4.04], [0.76, 1.41, 4.0], [-1.11, 4.69, 3.96], [-3.03, 7.97, 4.0], [2.7, 4.66, 3.96], [0.79, 7.97, 3.97], [6.5, 4.68, 4.0], [-4.97, 6.91, 4.81], [0.78, 3.59, 4.77], [-1.12, 6.86, 4.75], [4.62, 3.59, 4.78], [2.69, 6.86, 4.76], [8.4, 3.58, 4.77], [-3.01, 3.58, 4.75], [-1.12, 4.63, 6.35], [-3.03, 7.99, 6.33], [2.74, 4.68, 6.3], [0.79, 7.93, 6.31], [6.59, 4.71, 6.41], [-4.95, 4.72, 6.35], [0.69, 1.45, 6.45], [-3.06, 3.63, 7.0], [-4.96, 6.92, 7.12], [0.84, 3.68, 7.03], [-1.14, 6.87, 7.02], [4.64, 3.58, 7.06], [2.71, 6.85, 7.05], [8.4, 3.46, 7.03], [-3.03, 5.82, 7.83], [2.75, 2.54, 7.89], [0.77, 5.83, 7.86], [6.48, 2.46, 7.88], [4.62, 5.76, 7.86], [2.68, 9.02, 7.88], [-1.39, 2.5, 10.67], [0.79, 3.44, 9.26], [-1.17, 6.92, 9.41], [4.61, 3.58, 9.53], [2.67, 6.68, 9.44], [8.36, 3.47, 9.35], [-2.94, 3.63, 9.25], [-5.06, 6.94, 9.49], [-1.08, 2.4, 8.3], [-3.04, 5.87, 10.08], [2.78, 2.5, 10.16], [0.64, 5.82, 10.13], [6.5, 2.44, 10.14], [4.74, 5.76, 10.15], [2.59, 8.83, 10.17], [-1.3, 4.92, 11.38], [4.63, 1.47, 11.21], [2.04, 3.86, 12.18], [0.53, 7.83, 11.26], [6.46, 4.26, 11.42], [-4.83, 4.66, 10.54], [0.38, 1.58, 12.33], [-4.81, 5.96, 13.24], [-0.78, 2.54, 13.26], [-1.72, 5.31, 13.04], [4.77, 1.55, 12.99], [1.86, 2.27, 13.09], [1.13, 4.85, 13.36], [0.2, 7.66, 13.03], [3.67, 4.45, 13.02], [3.06, 7.14, 13.11], [0.23, -0.01, 13.15], [6.67, 3.84, 13.12], [-3.86, 3.16, 13.26], [-4.94, 4.35, 14.5], [-1.29, 0.98, 14.38], [-2.17, 3.7, 14.21], [-3.1, 6.49, 14.13], [1.72, 0.52, 14.52], [0.67, 3.27, 14.5], [-0.2, 5.98, 14.19], [3.61, 2.66, 14.29], [2.6, 5.48, 14.5], [1.61, 8.18, 14.39], [6.41, 2.09, 14.18], [5.46, 4.81, 14.41], [-3.36, 4.88, 15.56], [0.37, 1.57, 15.64], [-0.58, 4.35, 15.56], [-1.5, 7.07, 15.47], [3.32, 1.02, 15.56], [2.33, 3.77, 15.62], [1.33, 6.57, 15.61], [5.15, 3.18, 15.56], [4.2, 5.97, 15.67], [-6.28, 5.45, 15.65], [7.98, 2.66, 15.58], [-2.49, 2.11, 15.59], [-3.74, 3.21, 16.85], [0.08, -0.07, 16.87], [-0.89, 2.66, 16.83], [-1.83, 5.43, 16.76], [-4.63, 5.97, 16.84], [2.02, 2.13, 16.84], [1.04, 4.92, 16.83], [4.84, 1.56, 16.8], [3.9, 4.33, 16.86], [2.95, 7.12, 16.89], [0.1, 7.64, 16.84], [6.72, 3.75, 16.85], [-2.14, 3.81, 18.04], [1.66, 0.47, 18.06], [0.71, 3.23, 17.99], [-0.21, 6.02, 18.06], [-3.05, 6.52, 18.09], [3.61, 2.62, 18.08], [2.65, 5.43, 18.07], [6.43, 2.12, 18.14], [5.47, 4.85, 18.11], [-4.98, 4.34, 18.11], [1.65, 8.2, 18.12], [-1.25, 1.03, 18.08], [4.26, 6.0, 12.29], [0.51, 1.4, 10.2], [-6.23, 5.45, 12.33], [0.58, 4.14, 11.0]]}, "notes_on_the_results": {"doubts": ["For C as an interstitial, at the interface: its route along [-101] passes a form with an atom on another element's site, and such routes weren't sought systematically.", "For C as an interstitial, at the interface: its route along [1-21] passes a form with an atom on another element's site, and such routes weren't sought systematically."]}, "run_times": ["search for forms and paths on the learned potential PET-MAD (193 atoms): 13,470 s on 16 vCPUs (AMD EPYC).", "r²SCAN relaxations of forms, paths and saddles in the DFT code, 18 runs (193 atoms): 13 to 175 s each on one H100.", "force constants on the learned potential PET-MAD, from which DFT's optimiser starts, 14 runs (193 atoms): 59 to 452 s each on 8 vCPUs (AMD EPYC, Intel Xeon).", "search for forms and paths on the learned potential PET-MAD, 17 runs (97 to 193 atoms): 2 to 3,432 s each on 8 vCPUs (AMD EPYC, Intel Xeon).", "r²SCAN single point, with a search for lower electronic states, in the DFT code, 13 runs (193 atoms): 49 to 65 s each on one H100.", "PBEsol stresses of the perfect crystal, for its lattice, in the DFT code (3 atoms): 6 s on 16 vCPUs (AMD EPYC).", "PBEsol single point, with a search for lower electronic states, in the DFT code, 2 runs (193 atoms): 27 to 29 s each on one H100.", "RPBE stresses of the perfect crystal, for its lattice, in the DFT code (3 atoms): 6 s on 16 vCPUs (AMD EPYC).", "RPBE single point, with a search for lower electronic states, in the DFT code, 2 runs (193 atoms): 27 s each on one H100.", "r²SCAN single point, with a search for lower electronic states, in the DFT code (192 atoms): 2,905 s on 16 vCPUs (Intel Xeon).", "PBEsol single point, with a search for lower electronic states, in the DFT code (192 atoms): 365 s on 16 vCPUs (AMD EPYC).", "RPBE single point, with a search for lower electronic states, in the DFT code (192 atoms): 1,283 s on 16 vCPUs (Intel Xeon).", "r²SCAN relaxations of forms, paths and saddles in the DFT code, 6 runs (97 atoms): 165 to 401 s each on 8 vCPUs (AMD EPYC, Intel Xeon).", "r²SCAN single point, with a search for lower electronic states, in the DFT code, 5 runs (96 to 97 atoms): 403 to 896 s each on 8 vCPUs (AMD EPYC, Intel Xeon).", "PBEsol single point, with a search for lower electronic states, in the DFT code, 4 runs (96 to 97 atoms): 211 to 286 s each on 8 vCPUs (AMD EPYC, Intel Xeon).", "RPBE single point, with a search for lower electronic states, in the DFT code, 4 runs (96 to 97 atoms): 232 to 643 s each on 8 vCPUs (AMD EPYC, Intel Xeon)."]}